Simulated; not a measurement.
{"formula": "IrSbP", "space_group": "P2_1/c", "property": "large polarons", "method": {"name": "r²SCAN, by Fröhlich's model and Feynman's solution of it, from the band masses, the Born charges and the vibrations at Γ", "program": "dft", "known_error": "In our tests on six simple semiconductors and halides, the electrons' coupling lay within 20% of the value that follows from measurements in five (listed by Devreese, arXiv:cond-mat/0004497) and was half of it in CuCl (whose measured phonon we took from memory), and holes, edges of d or f bands and compounds of Pb, Bi or Po weren't tested."}, "notes": ["Spin–orbit coupling is left out. Where an edge is made of the levels of Ir or Sb, other than s levels, it can change that carrier's mass severalfold, and the other values change with the mass.", "Masses are in electron masses, at the polar phonons' energy from each band edge, and α is the Fröhlich coupling. The model leaves out short-range forces, which can trap a carrier whatever its α.", "Here k is in the reciprocal vectors of the cell that is given."], "caution": "Some of these results are doubtful; see the notes after them.", "structure": {"cell": {"a": 6.246, "b": 6.19, "c": 6.265, "beta": 112.44}, "sites": [["Ir", "4e", 0.2058, 0.0168, 0.2018], ["Sb", "4e", 0.3434, 0.623, 0.1372], ["P", "4e", 0.1487, 0.136, 0.8254]], "relaxed_in": "r²SCAN", "starting_structure": "a calculated one from the Alexandria database"}, "values": {"electron_frohlich_coupling": 0.472, "electron_polaron_binding_meV": 15, "electron_polaron_mass_m_e": 1.8, "hole_frohlich_coupling": null, "hole_polaron_binding_meV": null, "hole_polaron_mass_m_e": null, "mean_longitudinal_polar_phonon_meV": 31}, "ground_state": {"method": "r²SCAN", "program": "dft", "energy_above_hull_meV_per_atom": 0, "magnetic_order": "none"}, "notes_on_the_results": {"notes": ["ε∞ is 17.45 and ε₀ is 24.6, and 1/ε∞ − 1/ε₀, as a mean over directions, is 0.0168. The longitudinal polar modes that screen most lie between 23 and 52 meV.", "Electrons, at a point near k = (0.05, 0, 0.04): the conductivity mass is 1.6, and α uses ⟨√m⟩² = 1.7. Summed over the polar modes, α is 0.47, and with a mean phonon of 31 meV the length √(ħ/2mω) is 8.4 Å. The polaron is bound by 14.7 meV, and its mass is 1.8.", "Holes, at a point near k = (0.44, 0.49, −0.54): the conductivity mass is 0.37, and α uses ⟨√m⟩² = 0.42, over 2 bands. Summed over the polar modes, α is 0.23, and with a mean phonon of 31 meV the length √(ħ/2mω) is 17.1 Å. The polaron is bound by 7.2 meV, and its mass is 0.39. With the band's anisotropy, the coupling is taken to add to the polaron's mass as α = 0.27 would in a round band. By direction and band, the masses run from about 0.16 to 1.1 or more, so one mass stands for them only roughly. None of these numbers for the holes counts as a value, since in r²SCAN another valley at a point near k = (0.42, 0, −0.34), or a flat stretch of the band, lies within 0.05 eV of their edge, and the model leaves that out.", "With so narrow a calculated gap, ε∞ and a light band's mass can be far off, and the polarons' values with them.", "The remaining notes are on the crystal's structure and ground state.", "Without spin–orbit coupling, a narrow gap in r²SCAN of a compound of Sb, Te, Hg or Tl can be too wide as well as too narrow."]}, "run_times": {"this_property": ["r²SCAN DFPT Γ-point phonons, permittivity and Born charges with their ground state (12 atoms, 5×5×5 k-mesh, further k-points of its own for the field's response): 1.9 min on 16 vCPUs (AMD EPYC).", "r²SCAN single point with band energies, 2 runs (12 atoms, 48 k-points): 10 s (bands at 197 k-points) and 26 s (bands at 393 k-points) on 16 vCPUs (AMD EPYC).", "r²SCAN single point with band energies, 7 runs (12 atoms, 48 k-points): from 7 s (bands at 1 k-point) to 14 s (bands at 25 k-points) on 4 vCPUs (AMD EPYC), summing to 78 s.", "Together these used 45 vCPU-minutes."]}}